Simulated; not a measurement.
{"formula": "K2TeS3", "space_group": "P2_1/c", "property": "relaxed structure and formation energy", "method": {"name": "r²SCAN+rVV10", "program": "dft", "known_error": "On compounds with a large volume per atom in our tests, it missed measured formation enthalpies by 0.06 eV per atom and volumes by 1.7% on average. Its competing phases and elements may have used one too. Put on one zero, their energies agreed within 0.13 meV per atom in nine of ten, but about one magnetic run in fifty ended in another state."}, "notes": ["A learned potential took the relaxation's first steps, and DFT finished it. No distortion of lower symmetry was looked for, except any that an order of spins or orbitals brings, so the crystal may be unstable against one.", "The values with spin–orbit coupling rest on a further run, with no atom moved. All the others leave it out.", "The hull is built from a list of measured and predicted phases of these elements, in the same method. Most of those were relaxed by a learned potential and then loosely by DFT, which in a few left the potential's cell as it was.", "A label such as K1 counts that element's sites, in the structure's order.", "The formation energy is relative to bcc K, trigonal Te and orthorhombic S₈.", "Our list of phases has no other structure of this formula, so none was compared.", "The gap in r²SCAN+rVV10 is typically 20 to 30% too narrow, by our tests."], "values": {"formation_energy_eV_per_atom": -0.886, "energy_above_hull_meV_per_atom": 0, "cohesive_energy_eV_per_atom": 3.15, "band_gap_eV": 2.58, "gap_is_direct": false, "least_direct_gap_eV": 2.62, "density_g_per_cm3": 2.71, "volume_Å3_per_atom": 30.87, "magnetic_order": "none", "formation_energy_with_spin_orbit_eV_per_atom": -0.88, "band_gap_with_spin_orbit_eV": 2.54, "least_direct_gap_with_spin_orbit_eV": 2.57, "dimensions_of_bonding": 3, "is_polar": false, "nearest_neighbours_Å": {"Te–S": 2.35, "K–S": 3.12}, "neighbours": {"K1": "6 S at 3.13 to 3.43 Å [KS₆ octahedron, angles 70 to 112°]", "K2": "6 S at 3.12 to 3.26 Å [KS₆ octahedron, angles 70 to 101°]", "Te": "3 S (1 at 2.35 and 2 at 2.37 Å) [TeS₃ trigonal pyramid]", "S1": "1 Te at 2.35 Å and 3 K (1 at 3.12, 1 at 3.13 and 1 at 3.16 Å)", "S2": "1 Te at 2.37 Å and 5 K at 3.18 to 3.43 Å", "S3": "1 Te at 2.37 Å and 4 K at 3.15 to 3.22 Å"}, "lowest_mixture_of_other_formulas": [{"formula": "K2TeS2", "space_group": "Cmc2_1", "share_of_atoms": 0.556, "formation_energy_eV_per_atom": -0.984, "structure_is_by_analogy": true}, {"formula": "K2S5", "space_group": "P2_12_12_1", "share_of_atoms": 0.389, "formation_energy_eV_per_atom": -0.723, "structure_is_from": "the Materials Project"}, {"formula": "Te", "share_of_atoms": 0.056}], "energy_above_that_mixture_meV_per_atom": -58}, "measured": ["Measured at an unlisted temperature: a = 6.360 Å, b = 9.059 Å, c = 14.634 Å and β = 115.36° (Rumpf et al., Acta Crystallographica C, 1999; COD 2008727). The relaxed volume is 2.8% smaller. In the measured cell, the relaxed fractional coordinates put every atom within 0.06 Å of its measured place.", "Measured: volume 31.75 Å³/atom (293 K, diffraction)."], "structure": {"cell": {"a": 6.31, "b": 8.932, "c": 14.576, "beta": 115.59}, "sites": [["K", "4e", 0.0088, 0.1064, 0.2468], ["K", "4e", 0.3367, 0.6306, 0.584], ["Te", "4e", 0.285, 0.1741, 0.5795], ["S", "4e", 0.0762, 0.6351, 0.913], ["S", "4e", 0.1849, 0.1646, 0.9379], ["S", "4e", 0.4793, 0.1612, 0.2184]], "relaxed_in": "r²SCAN+rVV10", "before_relaxation": {"source": "a measured one from the Crystallography Open Database", "space_group": "P2_1/c", "cell": {"a": 6.36, "b": 9.059, "c": 14.634, "beta": 115.36}, "sites": [["K", "4e", 0.0091, 0.1067, 0.2505], ["K", "4e", 0.3364, 0.6328, 0.5838], ["Te", "4e", 0.2873, 0.1784, 0.5821], ["S", "4e", 0.0697, 0.6401, 0.911], ["S", "4e", 0.1885, 0.1653, 0.9413], ["S", "4e", 0.4763, 0.1584, 0.2183]]}}, "notes_on_the_results": {"notes": ["No moments survive from a start with parallel spins.", "The band gap is indirect, from a point near k = (0.17, 0.13, −0.42) to the zone-boundary point k = (0.5, 0, −0.5). The least direct gap lies at a point near k = (0.5, 0.02, −0.4). Here k is in the reciprocal axes of the conventional cell."]}, "run_times": {"relaxation_and_ground_state": ["r²SCAN+rVV10 single point, 2 runs (24 atoms): 13 s (48 k-points) and 15 s (12 k-points, spin-polarised) on 16 vCPUs (AMD EPYC).", "r²SCAN+rVV10 single point (24 atoms, 12 k-points): 12 s on 4 vCPUs (AMD EPYC).", "r²SCAN+rVV10 relaxation (24 atoms, 12 k-points, 7 steps): 17 s on 16 vCPUs (AMD EPYC).", "r²SCAN+rVV10 single point with band energies, 5 runs (24 atoms, 12 k-points): from 8 s (bands at 15 k-points) to 17 s (bands at 43 k-points) on 16 vCPUs (AMD EPYC), summing to 59 s.", "r²SCAN+rVV10+SOC single point with band energies (24 atoms, 12 k-points, bands at 14 k-points): 25 s on 16 vCPUs (AMD EPYC).", "Together these used 35 vCPU-minutes."]}}